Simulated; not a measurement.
{"material": "amorphous SiO₂/largely crystalline HfO₂ with an oxide layer of 75% Y and 25% Mg", "family": "dipole layers between amorphous silica and largely crystalline hafnia", "design": {"dopant": "Mg", "codopant": "Y", "share": 75}, "added_cations_1e14_per_cm2": {"Mg": 1.81, "Y": 5.44}, "method": "Learned potentials made this structure. NEP89 quenched the two films, and PET-MAD relaxed them, and then, with every mass set to 25 u, melted the middle of the stack at 5000 K, held it at 3200 K for 4.5 ps, cooled it to 1400 K in 9 ps and then to 100 K, and relaxed it. r²SCAN at 500 eV (PAW, Γ point, dipole correction) then relaxed it for up to 12 steps, towards 0.12 eV/Å. Atoms tagged 0 stayed where the potentials put them, and those tagged 2 moved as one body. The undoped stacks' and crystalline oxides' values were calculated beforehand in the DFT code, with the same PAW files. A threshold shift is the vacuum step of a blank, which is the same stack with a layer of HfO₂, less this stack's.", "check_against_measurements": "This method missed its check: for six elements, differences between mean shifts were 0.32 V off, where 0.25 was allowed and predicting no change gives 0.44. That supports a large change's direction, and not its size. The other quantities are unchecked. Measured with Y alone, in other stacks: −0.14 V for 0.1 nm of its oxide, and −0.22 V for 0.7 nm (Zheng et al., IEEE Transactions on Electron Devices, 2022).", "limits": "There is no silicon channel, gate metal or fixed charge, and the layer was put at the interface by hand. The potentials have no explicit long-range electrostatics. PET-MAD's energies favour large dipoles more than r²SCAN's do, so it probably exaggerates differences between layers. The slab's free faces can set its gap. The melt's height is fixed by an assumed volume for each oxide, which the added thickness mostly repeats.", "note": "This is one small glass. Its step scatters from glass to glass by 0.6 to 1.2 V, depending on the layer, so only the mean of many is a prediction. A state's shares are as the DFT code divides it among the atoms, and another division would give other shares.", "zero_of_the_shifts": "The blank only adds HfO₂ to HfO₂, which should shift nothing, yet its vacuum step lies 0.26 ± 0.05 V from that of the stack with no layer, for an unknown cause. So the zero of these shifts is unsure by about that much, and those from the blank were mostly more negative than the measured ones.", "threshold_shift_of_all_cells_V": {"mean": -0.417, "standard_error": 0.074, "cells": 127, "mean_from_the_stack_with_no_layer": -0.151}, "r2SCAN": {"vacuum_step_hafnia_less_silica_eV": -0.48, "slab_gap_eV": 3.848, "highest_filled_state_shares": {"O": 0.95, "Si": 0.0, "Hf": 0.03, "Mg": 0.01, "Y": 0.02}, "lowest_empty_state_shares": {"O": 0.51, "Si": 0.01, "Hf": 0.45, "Mg": 0.0, "Y": 0.04}, "threshold_shift_V": -0.885, "largest_force_left_eV_per_angstrom": 0.08, "dopants": {"Mg": {"effective_coordination_number": 3.66, "oxygen_bond_angstrom": 1.978, "share_of_its_oxygens_on_Si": 0.25, "share_of_its_oxygens_on_Hf": 0.62}, "Y": {"effective_coordination_number": 5.1, "oxygen_bond_angstrom": 2.273, "share_of_its_oxygens_on_Si": 0.36, "share_of_its_oxygens_on_Hf": 0.64}}, "Si_O_Si_bridges": 43, "oxygens_on_one_Si": 11, "O_O_bonds": 0}, "structure_from_the_learned_potentials": {"cell_angstrom": [10.5, 10.5, 29.0], "elements": "O O O O O Si Si O Si Si Si Si O O O O O O Si O O O Si O Si Si O Si Si O O O O O O Si O O O O Si O O O O Si Si Si O O O Si Si Si O O O O O O O Si O O O Si O O Si Si O O Hf O O O Hf Hf O O O O Hf O O Hf O O Hf O Hf O O O Hf O O O O O Hf Hf O O O O O O O Hf O O O O O O O Hf Hf Hf Hf O O O O O Hf O O Hf Hf O O Hf Hf O O Hf Hf O Hf Hf O O O O Mg Y O O O O O O O Y O Y Y Y O Mg Y", "tags": "0001110111010010110000111011001110100011000101001010110000100111100011111221121121211121112222111222211222222112111211222111222222121121121112211111111111111111111", "positions_angstrom": [[0.65, 7.372, 8.628], [7.923, 1.244, 8.857], [8.606, 9.774, 5.844], [0.668, 3.193, 14.815], [2.644, 9.804, 10.794], [7.674, 6.801, 9.971], [7.054, 9.508, 6.286], [6.504, 7.582, 10.746], [7.752, 3.824, 9.462], [5.288, 6.893, 11.66], [3.577, 5.791, 7.219], [2.7, 8.456, 11.708], [9.646, 9.429, 8.152], [1.666, 3.479, 5.292], [8.936, 7.785, 10.058], [0.365, 2.667, 7.39], [10.3, 1.063, 10.329], [2.139, 4.364, 10.941], [6.63, 6.561, 7.022], [2.725, 1.775, 6.913], [2.504, 6.864, 6.62], [7.392, 6.573, 8.466], [2.588, 2.938, 11.653], [1.754, 1.538, 11.537], [7.137, 0.881, 12.823], [6.426, 0.661, 8.594], [5.581, 0.722, 9.959], [8.812, 1.439, 10.232], [10.016, 9.482, 6.583], [9.395, 3.806, 5.519], [8.784, 3.044, 10.418], [7.858, 5.251, 10.44], [6.01, 1.907, 12.24], [0.58, 0.2, 6.4], [6.816, 9.84, 13.213], [1.262, 1.297, 7.403], [8.175, 3.65, 7.832], [7.003, 2.709, 5.593], [6.262, 3.28, 9.836], [2.278, 7.07, 10.867], [0.353, 3.848, 6.243], [1.536, 0.612, 8.832], [5.041, 6.431, 7.31], [3.967, 2.667, 10.859], [3.737, 4.37, 6.473], [0.429, 2.31, 18.99], [5.783, 1.675, 5.902], [3.136, 2.977, 5.908], [8.086, 0.616, 11.456], [4.432, 2.27, 5.175], [2.746, 3.183, 13.247], [7.929, 3.869, 6.246], [2.904, 5.663, 10.297], [1.296, 0.296, 10.42], [6.676, 9.743, 7.859], [6.801, 7.912, 6.117], [5.627, 1.62, 7.536], [6.175, 0.134, 5.46], [8.407, 6.166, 17.814], [0.434, 5.36, 6.86], [0.163, 8.031, 6.167], [10.225, 8.482, 9.328], [0.291, 9.292, 10.589], [7.963, 1.66, 13.954], [1.886, 8.715, 13.07], [0.928, 6.899, 7.073], [2.892, 5.455, 8.65], [7.207, 5.324, 6.135], [5.452, 2.158, 10.739], [2.011, 4.06, 14.455], [1.818, 5.574, 14.03], [3.859, 4.501, 18.389], [10.316, 7.247, 17.71], [1.523, 0.156, 21.812], [10.268, 8.261, 23.822], [3.443, 6.618, 20.206], [3.971, 5.846, 16.687], [3.271, 1.572, 22.296], [3.064, 4.029, 15.778], [7.24, 1.455, 20.033], [6.772, 0.202, 23.767], [0.898, 8.808, 15.69], [10.269, 6.821, 22.299], [9.27, 6.918, 12.606], [5.34, 1.936, 17.613], [7.574, 2.69, 18.335], [5.019, 7.935, 22.008], [0.165, 6.428, 19.558], [1.315, 10.013, 19.786], [2.753, 0.439, 15.942], [5.02, 9.408, 23.397], [8.531, 5.407, 21.813], [3.27, 0.203, 23.768], [8.517, 7.933, 22.011], [2.617, 9.08, 16.682], [1.567, 1.2, 18.445], [3.763, 7.681, 15.765], [6.766, 8.261, 23.825], [5.02, 2.686, 22.005], [6.771, 5.451, 23.768], [5.02, 4.158, 23.396], [9.154, 2.793, 15.115], [4.486, 5.782, 10.785], [10.273, 5.452, 23.772], [3.27, 5.453, 23.77], [3.271, 8.263, 23.823], [8.531, 0.155, 21.813], [1.522, 5.405, 21.813], [10.272, 0.201, 23.77], [7.962, 5.724, 15.924], [5.814, 5.857, 15.832], [8.52, 2.684, 22.01], [10.324, 1.326, 20.168], [10.061, 9.261, 20.167], [9.608, 2.796, 18.25], [1.519, 7.934, 22.012], [9.944, 0.984, 15.648], [1.868, 5.509, 19.402], [3.268, 6.823, 22.298], [6.768, 6.822, 22.299], [1.52, 9.408, 23.398], [3.117, 9.333, 20.353], [7.871, 3.536, 16.482], [4.211, 9.515, 18.045], [5.025, 0.159, 21.812], [10.272, 3.011, 23.82], [8.52, 9.407, 23.398], [6.768, 3.012, 23.821], [1.523, 2.684, 22.008], [1.522, 4.157, 23.397], [8.437, 10.307, 19.63], [3.272, 3.012, 23.822], [6.582, 9.32, 19.267], [5.261, 5.318, 19.68], [6.769, 1.574, 22.297], [6.439, 6.907, 20.235], [7.781, 7.597, 15.125], [8.524, 4.157, 23.397], [4.679, 8.377, 19.728], [6.688, 4.126, 19.302], [5.902, 0.046, 17.636], [10.272, 1.57, 22.296], [5.021, 5.408, 21.811], [1.426, 3.564, 19.201], [8.556, 4.578, 14.253], [5.062, 6.867, 18.226], [7.366, 7.517, 18.613], [8.594, 9.724, 15.785], [4.292, 8.086, 12.154], [8.898, 8.749, 17.856], [9.767, 9.511, 13.798], [6.137, 6.362, 12.912], [7.899, 0.644, 17.719], [10.038, 6.35, 15.945], [1.362, 8.766, 18.228], [8.661, 8.88, 12.18], [2.008, 6.299, 17.568], [0.407, 7.204, 14.077], [1.033, 0.175, 14.395], [3.226, 2.379, 17.271], [6.285, 9.716, 15.951], [7.991, 5.508, 12.694], [5.738, 7.962, 14.624]]}, "structure_after_r2SCAN": {"cell_angstrom": [10.5, 10.5, 29.0], "elements": "O O O O O Si Si O Si Si Si Si O O O O O O Si O O O Si O Si Si O Si Si O O O O O O Si O O O O Si O O O O Si Si Si O O O Si Si Si O O O O O O O Si O O O Si O O Si Si O O Hf O O O Hf Hf O O O O Hf O O Hf O O Hf O Hf O O O Hf O O O O O Hf Hf O O O O O O O Hf O O O O O O O Hf Hf Hf Hf O O O O O Hf O O Hf Hf O O Hf Hf O O Hf Hf O Hf Hf O O O O Mg Y O O O O O O O Y O Y Y Y O Mg Y", "tags": "0001110111010010110000111011001110100011000101001010110000100111100011111221121121211121112222111222211222222112111211222111222222121121121112211111111111111111111", "positions_angstrom": [[0.65, 7.372, 8.628], [7.923, 1.244, 8.857], [8.606, 9.774, 5.844], [0.704, 3.1, 14.75], [2.651, 9.772, 10.779], [7.684, 6.779, 9.972], [7.054, 9.508, 6.286], [6.503, 7.542, 10.746], [7.76, 3.798, 9.464], [5.284, 6.844, 11.647], [3.577, 5.791, 7.219], [2.704, 8.422, 11.691], [9.646, 9.429, 8.152], [1.666, 3.479, 5.292], [8.924, 7.79, 10.044], [0.365, 2.667, 7.39], [10.292, 1.021, 10.333], [2.122, 4.333, 10.91], [6.63, 6.561, 7.022], [2.725, 1.775, 6.913], [2.504, 6.864, 6.62], [7.392, 6.573, 8.466], [2.589, 2.912, 11.62], [1.758, 1.511, 11.519], [7.117, 0.842, 12.804], [6.426, 0.661, 8.594], [5.574, 0.698, 9.95], [8.812, 1.413, 10.238], [10.016, 9.482, 6.583], [9.395, 3.806, 5.519], [8.795, 3.02, 10.42], [7.873, 5.226, 10.415], [5.976, 1.866, 12.239], [0.58, 0.2, 6.4], [6.792, 9.805, 13.192], [1.262, 1.297, 7.403], [8.175, 3.65, 7.832], [7.003, 2.709, 5.593], [6.274, 3.253, 9.852], [2.27, 7.038, 10.858], [0.353, 3.848, 6.243], [1.536, 0.612, 8.832], [5.041, 6.431, 7.31], [3.954, 2.644, 10.803], [3.737, 4.37, 6.473], [0.455, 2.167, 18.926], [5.783, 1.675, 5.902], [3.136, 2.977, 5.908], [8.064, 0.582, 11.437], [4.432, 2.27, 5.175], [2.792, 3.167, 13.2], [7.929, 3.869, 6.246], [2.899, 5.636, 10.292], [1.302, 0.267, 10.416], [6.676, 9.743, 7.859], [6.801, 7.912, 6.117], [5.627, 1.62, 7.536], [6.175, 0.134, 5.46], [8.417, 6.049, 17.776], [0.434, 5.36, 6.86], [0.163, 8.031, 6.167], [10.221, 8.478, 9.329], [0.312, 9.268, 10.583], [7.962, 1.626, 13.912], [1.877, 8.669, 13.042], [0.928, 6.899, 7.073], [2.892, 5.455, 8.65], [7.207, 5.324, 6.135], [5.439, 2.131, 10.734], [2.034, 3.998, 14.418], [1.828, 5.518, 14.019], [3.866, 4.383, 18.338], [10.342, 7.124, 17.692], [1.533, 0.017, 21.762], [10.278, 8.123, 23.772], [3.452, 6.486, 20.157], [3.974, 5.759, 16.65], [3.281, 1.434, 22.245], [3.085, 3.941, 15.731], [7.25, 1.333, 19.982], [6.782, 0.064, 23.716], [0.901, 8.73, 15.649], [10.279, 6.682, 22.248], [9.259, 6.852, 12.54], [5.348, 1.82, 17.555], [7.604, 2.577, 18.294], [5.029, 7.797, 21.958], [0.184, 6.286, 19.525], [1.318, 9.878, 19.747], [2.759, 0.35, 15.88], [5.03, 9.27, 23.347], [8.541, 5.269, 21.762], [3.28, 0.065, 23.718], [8.527, 7.795, 21.96], [2.622, 9.004, 16.64], [1.592, 1.059, 18.393], [3.751, 7.589, 15.736], [6.776, 8.123, 23.775], [5.03, 2.548, 21.955], [6.781, 5.313, 23.717], [5.03, 4.02, 23.345], [9.178, 2.719, 15.079], [4.48, 5.741, 10.769], [10.283, 5.314, 23.722], [3.28, 5.315, 23.72], [3.281, 8.125, 23.772], [8.541, 0.017, 21.762], [1.532, 5.267, 21.763], [10.282, 0.063, 23.72], [7.978, 5.629, 15.889], [5.824, 5.787, 15.796], [8.53, 2.546, 21.96], [10.332, 1.192, 20.1], [10.076, 9.122, 20.137], [9.645, 2.673, 18.172], [1.529, 7.795, 21.961], [9.942, 0.902, 15.599], [1.882, 5.366, 19.365], [3.278, 6.685, 22.247], [6.778, 6.684, 22.248], [1.53, 9.27, 23.347], [3.114, 9.191, 20.311], [7.889, 3.446, 16.446], [4.218, 9.404, 18.001], [5.035, 0.021, 21.762], [10.282, 2.873, 23.769], [8.53, 9.269, 23.347], [6.778, 2.874, 23.771], [1.533, 2.546, 21.958], [1.532, 4.019, 23.347], [8.451, 10.169, 19.595], [3.282, 2.873, 23.772], [6.586, 9.201, 19.24], [5.268, 5.194, 19.636], [6.779, 1.436, 22.246], [6.449, 6.77, 20.182], [7.804, 7.508, 15.075], [8.534, 4.019, 23.346], [4.683, 8.259, 19.688], [6.689, 3.998, 19.247], [5.915, -0.064, 17.613], [10.282, 1.432, 22.245], [5.031, 5.27, 21.761], [1.455, 3.416, 19.154], [8.593, 4.506, 14.214], [5.06, 6.75, 18.18], [7.364, 7.396, 18.563], [8.618, 9.618, 15.786], [4.293, 8.044, 12.13], [8.905, 8.63, 17.839], [9.759, 9.424, 13.774], [6.133, 6.294, 12.888], [7.912, 0.53, 17.685], [10.052, 6.262, 15.91], [1.368, 8.65, 18.176], [8.614, 8.82, 12.193], [2.001, 6.171, 17.54], [0.391, 7.132, 14.04], [1.035, 0.093, 14.36], [3.248, 2.29, 17.222], [6.308, 9.596, 15.941], [7.992, 5.435, 12.675], [5.746, 7.865, 14.623]]}, "run_times": ["melt and quench of 2 cells with the learned potential PET-MAD, 64 runs (163 atoms): 2,088 to 6,359 s each on 4 vCPUs (AMD EPYC, Intel Xeon).", "r²SCAN relaxation, 127 runs (163 atoms): 118 to 863 s each on 16 vCPUs (AMD EPYC, Intel Xeon).", "HSE06 single point, 4 runs (163 atoms): 732 to 803 s each on 16 vCPUs (AMD EPYC, Intel Xeon)."]}